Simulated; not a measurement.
{"formula": "Hf4N", "space_group": "Pm-3m", "property": "relaxed structure and formation energy", "method": {"name": "r²SCAN", "program": "dft", "known_error": "On compounds other than oxides and halides in our tests, it missed measured formation enthalpies by 0.06 eV per atom and volumes by 1.6% on average. Its competing phases and elements may have used one too. Put on one zero, their energies agreed within 0.13 meV per atom in nine of ten, but about one magnetic run in fifty ended in another state."}, "notes": ["A learned potential took the relaxation's first steps, and DFT finished it. No distortion of lower symmetry was looked for, except any that an order of spins or orbitals brings, so the crystal may be unstable against one.", "The values with spin–orbit coupling rest on a further run, with no atom moved. All the others leave it out.", "The hull is built from a list of measured and predicted phases of these elements, in the same method. Most of those were relaxed by a learned potential and then loosely by DFT, which in a few left the potential's cell as it was.", "In our tests the cohesive energies of 22 transition metals missed by 0.4 eV per atom on average, and a compound carries its elements' errors in proportion.", "The states at the Fermi level are averaged over about 0.1 eV.", "A label such as Hf1 counts that element's sites, in the structure's order.", "The formation energy is relative to hcp Hf and N₂ molecules.", "Our list of phases has no other structure of this formula, so none was compared."], "values": {"formation_energy_eV_per_atom": -0.764, "energy_above_hull_meV_per_atom": 82, "cohesive_energy_eV_per_atom": 6.81, "band_gap_eV": 0.0, "states_at_fermi_level_per_eV_per_atom": 0.86, "unenhanced_sommerfeld_coefficient_mJ_per_K2_per_mol_of_atoms": 2.02, "density_g_per_cm3": 13.32, "volume_Å3_per_atom": 18.16, "magnetic_order": "none", "formation_energy_with_spin_orbit_eV_per_atom": -0.764, "band_gap_with_spin_orbit_eV": 0.0, "states_at_fermi_level_with_spin_orbit_per_eV_per_atom": 0.87, "dimensions_of_bonding": 3, "is_polar": false, "nearest_neighbours_Å": {"Hf–N": 2.25, "Hf–Hf": 3.18}, "neighbours": {"Hf1": "12 Hf at 3.18 Å [cuboctahedron]", "Hf2": "2 N at 2.25 Å (180° apart) and 12 Hf at 3.18 Å", "N": "6 Hf at 2.25 Å [NHf₆ octahedron]"}, "lowest_mixture_of_other_formulas": [{"formula": "Hf3N", "space_group": "P6_322", "share_of_atoms": 0.533, "formation_energy_eV_per_atom": -1.051, "structure_is_from": "Alexandria"}, {"formula": "Hf6N", "space_group": "P-31c", "share_of_atoms": 0.467, "formation_energy_eV_per_atom": -0.611, "structure_is_from": "OQMD"}], "energy_above_that_mixture_meV_per_atom": 82}, "structure": {"cell": {"a": 4.494}, "sites": [["Hf", "1a", 0, 0, 0], ["Hf", "3c", 0, 0.5, 0.5], ["N", "1b", 0.5, 0.5, 0.5]], "relaxed_in": "r²SCAN", "before_relaxation": {"source": "a calculated one from the Alexandria database", "space_group": "Pm-3m", "cell": {"a": 4.509}, "sites": [["Hf", "1a", 0, 0, 0], ["Hf", "3c", 0, 0.5, 0.5], ["N", "1b", 0.5, 0.5, 0.5]]}}, "notes_on_the_results": {"notes": ["The relaxed crystal is itself among the listed phases, one from Alexandria.", "No lower state came from starting with parallel or opposed spins. The first, coarse run had moments, which died in the relaxation."]}, "run_times": {"relaxation_and_ground_state": ["The learned potential PET-MAD, first guess at the structure, which DFT may not use (5 atoms): 10 s on 4 vCPUs (AMD EPYC).", "r²SCAN single point, 15 runs: from 4 s (5 atoms, 500 k-points, light settings) to 44 s (10 atoms, 250 k-points, spin-polarised, light settings) on 4 vCPUs, summing to 3.1 min.", "r²SCAN relaxation, 2 runs (5 atoms, 500 k-points, spin-polarised, 3 steps): 8 to 22 s each on 4 vCPUs (Intel Xeon).", "r²SCAN single point with band energies (5 atoms, 500 k-points, bands at 118 k-points): 9 s on 4 vCPUs (Intel Xeon 6975P-C).", "r²SCAN single point with density of states (5 atoms, 256 k-points, 2,048-point k-mesh for the density of states): 11 s on 4 vCPUs (Intel Xeon Platinum 8488C).", "r²SCAN+SOC single point with density of states (5 atoms, 256 k-points, 2,048-point k-mesh for the density of states): 19 s on 4 vCPUs (Intel Xeon Platinum 8375C).", "Together these used 18 vCPU-minutes."]}}